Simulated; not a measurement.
{"formula": "Ca2RuGa6", "space_group": "P-3m1", "property": "electric field gradients and quadrupole couplings", "method": {"name": "r²SCAN", "program": "dft", "known_error": "In our tests on 74 crystals, 83 quadrupole couplings of various elements lay typically 10% from the measured ones, and within 25% four times in five, though small ones can be far off."}, "notes": ["The gradients are for atoms at rest. Vzz is the tensor's principal value of largest size. A coupling is the size of eQVzz/h, for the isotope's tabulated quadrupole moment Q (Stone, IAEA, INDC(NDS)-0833, 2021)."], "caution": "Some of these results are doubtful; see the notes after them.", "values": {"sites": {"Ca": {"Vzz_1e21_V_per_m2": 1.72, "asymmetry": 0.0, "isotope": "43Ca", "quadrupole_coupling_size_MHz": 1.7, "highest_NQR_line_MHz": 0.364}, "Ru": {"Vzz_1e21_V_per_m2": -1.49, "asymmetry": 0.0, "isotope": "101Ru", "quadrupole_coupling_size_MHz": 16.6, "highest_NQR_line_MHz": 4.97}, "Ga": {"Vzz_1e21_V_per_m2": -7.38, "asymmetry": 0.01, "Vzz_axis": "at 31° to its shortest bond (to Ru)", "isotope": "69Ga", "quadrupole_coupling_size_MHz": 30.5, "highest_NQR_line_MHz": 15.3}}}, "structure": {"cell": {"a": 5.762, "c": 5.834}, "sites": [["Ca", "2d", "1/3", "2/3", 0.1445], ["Ru", "1a", 0, 0, 0], ["Ga", "6i", 0.1711, 0.8289, 0.6753]], "relaxed_in": "r²SCAN", "starting_structure": "a calculated one from the Alexandria database"}, "ground_state": {"method": "r²SCAN", "program": "dft", "energy_above_hull_meV_per_atom": 105, "magnetic_order": "none"}, "notes_on_the_results": {"notes": ["Among the atoms of Ga, Vzz lies along 3 different directions.", "By Löwdin's projections, Ga's p orbital along the axis of Vzz holds 0.81 electrons, and the two across it 0.66 each on average. These counts move charge from anions to cations, so they compare only between sites with like neighbours, and to about 0.03 electron. In our tests an imbalance of under 0.2 electron followed the gradient poorly.", "At Ca and Ru, a coarser mesh of k-points may change the gradient by up to a quarter, or by 0.04 × 10²¹ V/m² where it is small."]}, "run_times": {"this_property": ["r²SCAN single point with electric field gradients, 2 runs (9 atoms): 13 s (11×11×11 k-mesh) and 18 s (14×14×14 k-mesh) on 16 vCPUs (Intel Xeon).", "r²SCAN single point (9 atoms, 675 k-points): 49 s on 4 vCPUs (Intel Xeon).", "Together these used 12 vCPU-minutes."]}}